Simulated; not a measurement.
{"property": "adsorption energy beyond DFT", "adsorbate": "H", "adsorbate_name": "hydrogen atom", "adsorbate_formula": "H", "surface": "bare Pt(111)", "series": ["Adsorption of single atoms on bare Pt(111), changing the element", "Adsorption of H on the close-packed faces of bare metals, changing the metal"], "definition": "The energy of the slab with one adsorbate, less those of the relaxed clean slab and the free adsorbate, so that a negative one means binding. It has no zero-point, thermal or spin–orbit term.", "slab": "The slab was cut from the bulk crystal, with 4 atomic layers. The lowest 2 are held at the bulk's places. Its cell has 64 Pt, and one adsorbate on one side, which is 0.94 per nm².", "structures": "A value beyond DFT is from single points on r²SCAN+rVV10's lattice and structures, and not at its own minimum. The structure with the adsorbate is the lowest found in which it stays whole, from poses that learned potentials proposed. It is bonded to 3 Pt of the surface, in a hollow with no atom of the next layer beneath it.", "methods": {"RPA": "Exact exchange and the RPA's correlation on PBEsol's orbitals, with PAW, cutoffs of 570 eV for the orbitals and 200 eV for the response, and the DFT code's own corrections for that cutoff and for the mesh. It takes the whole slab, without spin, in a cell 20 Å high, with a shifted 2×2 mesh, and the free adsorbate in a box, spin-polarised, with 1 unpaired electron. The slab has Fermi–Dirac smearing of 0.1 eV.", "the functionals": "Plane-wave PAW DFT, with a dipole correction and Gaussian smearing of 0.2 eV, extrapolated to none. r²SCAN+rVV10 relaxed the slabs at a cutoff of 570 eV with a Γ-centred 3×3 mesh. rev-vdW-DF2, vdW-DF2 and RPBE each relaxed the lowest structure and its references again, with no search of its own (so a looser form may be lower in it) and with the slab scaled to its own lattice, at 510 eV (570 for vdW-DF2). The free adsorbate is in a box, at Γ with 0.01 eV of smearing. The DFT code's cutoffs are the middle of a smooth edge, and its single points have its search for lower electronic states. The slab's runs have no spin, and that with the adsorbate was tested for a magnetic state."}, "known_errors": {"beyond DFT": "Against 14 measured energies of H, O, I, CH₃, CO and NO on late transition metals, RPA erred by 0.12 eV (6%) on average, which met our marks; r²SCAN+rVV10 erred by 0.54 eV (27%) in the same cases. In tests of convergence alone, a finer mesh or a higher response cutoff moved the RPA by 0.01 eV (1%) on average.", "the functionals": "Against 21 measured energies of atoms, CH₃, CO and NO on late transition metals, most at a higher coverage than ours, r²SCAN+rVV10 failed our check. It missed them by 0.55 eV on average (23% of their mean), always binding too strongly, and changes between like cases by 0.14 eV (38%). The other methods' errors in the energies were 20% in rev-vdW-DF2, 8% in vdW-DF2 and 8% in RPBE. For CO and NO alone r²SCAN+rVV10's error was 51%, and it put CO on another site on 4 of 5 metals where it is measured on top. Against the RPA on its own structures, on Cu, Ru, Mo and TiN, r²SCAN+rVV10 bound molecules more strongly by 0.42 eV on average (44%, in 38 cases), and atoms and radicals by 0.45 eV (12%, in 17). rev-vdW-DF2 did so by 21% and 13%. In 70 random cases, two searches that were at least as thorough as this one differed by over 0.05 eV in five (by up to 1.2 eV, or about 50%), and in a sixth only one of them found a minimum with the molecule whole. So a lower structure is missed in a few per cent or more. In 25 cases, 1.3 to 2 times the area moved the energy by 0.02 eV on average (1%), and 0.19 at most. On ten metallic faces two more held layers moved CO's and O's energies by 0.06 eV on average (2%), and by 0.13 at most."}, "notes": ["The energies here count from the unsheared slab, with the crystal's own stacking."], "doubts": ["Some of these results are doubtful; see the notes after them."], "adsorption_energy_eV": {"RPA": -2.77, "r²SCAN+rVV10": -2.92, "rev-vdW-DF2": -2.89, "vdW-DF2": -2.6, "RPBE": -2.64}, "agreement": "All the methods agree on the sign.", "structure": {"about": "In Å, from the slab's nearest atom, with z along the outward normal.", "cell_ang": [[11.102, 0.0, 0.0], [-5.551, 9.615, 0.0], [0.0, 0.0, 24.0]], "adsorbate": ["H 0.00 1.64 0.85"], "nearest_atoms_of_the_slab": ["Pt 0.00 0.00 0.00", "Pt -1.43 2.47 0.00", "Pt 1.43 2.47 0.00", "Pt -2.80 0.03 -0.05", "Pt 2.80 0.03 -0.05", "Pt 0.00 4.88 -0.05", "Pt 1.38 0.85 -2.31", "Pt -1.39 0.85 -2.31", "Pt 0.00 3.25 -2.31", "Pt 1.39 -2.36 -0.05"]}, "notes_on_the_results": {"doubts": ["In r²SCAN+rVV10, the DFT code gave the warning unconfirmed_nonmagnetic_state for the slab with the adsorbate."]}, "run_times": ["the RPA on PBEsol's orbitals, in the DFT code, 2 runs (64 to 65 atoms): 136 to 144 s each on one H200.", "the RPA on PBEsol's orbitals, for the free adsorbate, in the DFT code (1 atoms): 11 s on one H100."]}